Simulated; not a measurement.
{"formula": "Zn8TeSe7", "space_group": "F-43m", "property": "point defect", "of": {"defect": "Te on Se's site", "site": ["Se", "4b", 0.5, 0.5, 0.5]}, "method": {"name": "r²SCAN supercell at one k-point, searched from several starting structures in PBEsol, corrected for its size, and set against HSE06's band edges, with the energies of the states that are stable or nearly so from a larger supercell of 128 atoms", "program": "VASP 6.6.1, with our DFT code for the band edges and the permittivity, and pydefect 0.10.1 for the correction", "known_error": "This sort of defect wasn't checked systematically, but donors' levels deeper than 0.1 eV were 0.4 eV from measured ones on average, and anion vacancies' 0.6 eV; formation energies were 0.5 eV off for Schottky and Frenkel pairs, nearly all in halides, and a like calculation of neutral oxygen vacancies was 0.8 eV off; those tests had no larger supercell."}, "notes": ["An electron that might trap itself beside it wasn't sought. Only the nearest neighbours are listed, so longer bonds may be left out. An element's sites are numbered in the order in which the structure lists them.", "The remaining notes are on the crystal's structure and ground state.", "The gap in r²SCAN is typically 20 to 30% too narrow, by our tests.", "With spin–orbit coupling a gap in r²SCAN is usually too narrow, so it needn't be nearer the real one than the gap without."], "structure": {"cell": {"a": 11.449}, "sites": [["Zn", "16e", 0.1299, 0.1299, 0.1299], ["Zn", "16e", 0.6247, 0.6247, 0.6247], ["Te", "4a", 0, 0, 0], ["Se", "4b", 0.5, 0.5, 0.5], ["Se", "24g", 0.5005, 0.25, 0.25]], "relaxed_in": "r²SCAN", "starting_structure": "an ordered model of a disordered alloy, made by putting other elements into a structure from the Materials Project or the Crystallography Open Database and relaxing it with the learned potential PET-OMat"}, "values": {"host_band_gap_eV": 2.12, "stable_charges": [0], "transition_levels": [], "formation_energy_with_fermi_level_at_valence_band_top_eV": {"0": 0.08}, "formation_energy_with_fermi_level_in_mid_gap_eV": 0.08, "growth_for_these_energies": {"favours_the_defect": "most", "chemical_potentials_from_elements_at_0_K_eV": {"Te": 0.0, "Se": -0.56}, "in_equilibrium_with": ["the phases into which the crystal would decompose, in its place", "solid ZnTe from the Materials Project"]}}, "ground_state": {"method": "r²SCAN", "program": "our DFT code", "energy_above_hull_meV_per_atom": 13, "magnetic_order": "none"}, "notes_on_the_results": {"notes": ["Charges from +2 to −2 were calculated, in a supercell of 64 atoms whose images lie 11.4 Å apart. There, at one mean-value k-point, away from Γ, VASP relaxed 29 defect structures with PBEsol, and then, with r²SCAN, the best at each charge that the defect held. A relaxation stops, often at its first step in the second functional, once it is predicted to gain under 4 meV more in the first or 8 meV in the second, and that gain is counted. One that runs out of steps may have up to 50 meV left. The size correction (after Kumagai and Oba) uses a static permittivity of 9.7. Each of two sites of Se had its own search through the charges. The numbers here are for the site Se1, on which the defect costs least in r²SCAN, to within 0.1 eV, in mid-gap.", "Aligned by the mean electrostatic potential, HSE06's valence-band top lies 0.31 eV below r²SCAN's, and its conduction-band bottom 0.22 eV above r²SCAN's, whose gap is 1.60 eV with the supercell's settings. These values leave out spin–orbit coupling, which narrows the ground state's gap by 0.16 eV. Unless it is said below, a deep level stays put while those edges move, so its depth changes by that edge's shift.", "With r²SCAN, VASP also relaxed the states that are stable or nearly so in a larger supercell, of 128 atoms whose images lie 16.2 Å apart, and corrected them likewise. That changed their energies by 0.00 eV at 0. The results include those changes, while the structures and any other state's energy are the first cell's. Counting from the valence-band top, the first cell alone gave no level in the gap.", "The defect is neutral at every Fermi level, with no level in the gap.", "At a charge of 0, it has 4 Zn at 2.60 Å, where Se had 4 Zn at 2.47 Å.", "These energies put the crystal 13 meV per atom above its competing phases of other formulas, which is within the functional's error, so it is taken as level with them, which narrows the chemical potentials' range or fixes them.", "The levels on the other site are only for information, and are from r²SCAN's energies in the first supercell, counted from HSE06's valence-band top. On Se2 it costs 0.05 eV more in mid-gap, and has no level in the gap."]}, "run_times": {"this_property": ["Our DFT code, r²SCAN single point (16 atoms, 3×3×3 k-mesh): 9 s on 4 vCPUs (Intel Xeon 6975P-C).", "Our DFT code, HSE06 single point with band energies (16 atoms, 3×3×3 k-mesh, bands at 1 k-point): 46 s on 16 vCPUs (AMD EPYC).", "Our DFT code, r²SCAN single point with band energies (16 atoms, 4×4×4 k-mesh, bands at 4 k-points): 11 s on 4 vCPUs (AMD EPYC).", "Our DFT code, r²SCAN DFPT Γ-point phonons, permittivity and Born charges with their ground state (16 atoms, 4×4×4 k-mesh, 4×4×4 k-mesh for the density and further k-points of its own for the field's response): 81 s on 16 vCPUs (AMD EPYC).", "pydefect, finite-size charge corrections, 27 runs: 2 to 3 s each on 4 vCPUs, summing to 62 s.", "Its runs, timed or not, include those on the perfect crystal, and any on an element, but not those behind its hull of competing phases."]}}